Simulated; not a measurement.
{"formula": "LaCuNb2O7Cl", "space_group": "P4/mmm", "property": "a calculation that gave no result", "of": {"calculation": "magnetocrystalline anisotropy", "settings": {"functional": "r2SCAN", "self-consistent": false}}, "method": {"name": "magnetocrystalline anisotropy, for the crystal as relaxed in r²SCAN+U (U = 3 eV on Cu)", "program": "dft"}, "notes": ["The remaining notes are on the crystal's structure and ground state.", "A real form can lie above another if it is made at high pressure or temperature. DFT can also misrank two forms, as r²SCAN puts rutile above anatase, and hcp Co above bcc.", "In our tests on ten oxides and oxychlorides of divalent Cu, the gap in r²SCAN with a U missed measured ones by 0.4 eV on average, and was from 1.0 too narrow to 0.4 too wide.", "r²SCAN+U can choose the wrong magnetic order, or give one to a crystal that really has none."], "caution": "The crystal's structure or ground state is in some doubt; see the notes after the results.", "structure": {"cell": {"a": 3.864, "c": 11.786}, "sites": [["La", "1a", 0, 0, 0], ["Cu", "1d", 0.5, 0.5, 0.5], ["Nb", "2h", 0.5, 0.5, 0.1934], ["O", "1c", 0.5, 0.5, 0], ["O", "2h", 0.5, 0.5, 0.3441], ["O", "4i", 0, 0.5, 0.1558], ["Cl", "1b", 0, 0, 0.5]], "relaxed_in": "r²SCAN+U (U = 3 eV on Cu)", "starting_structure": "a calculated one from the Materials Project"}, "ground_state": {"method": "r²SCAN+U", "program": "dft", "energy_above_hull_meV_per_atom": 46, "magnetic_order": "antiferromagnetic"}, "notes_on_the_results": {"notes": ["The anisotropy is not settled, since the spins' response to spin–orbit coupling could not be solved in second variation. Self-consistent runs, which don't need that response, weren't made.", "The remaining notes are on the crystal's structure and ground state.", "Another structure of this formula, one from the Materials Project in space group Pbam, lies 15 meV per atom below the crystal."]}, "run_times": {"this_calculation": ["r²SCAN single point with force-theorem magnetic anisotropy, stopped by an error (24 atoms, 30 k-points, spin-polarised): 32 s on 16 vCPUs (AMD EPYC).", "r²SCAN single point (24 atoms, 30 k-points, spin-polarised): 44 s on 4 vCPUs (AMD EPYC).", "r²SCAN single point (24 atoms, 56 k-points, spin-polarised): 20 s on 16 vCPUs (AMD EPYC).", "pymatgen, Ewald sums of magnetic dipoles: 1 s on 4 vCPUs (Intel Xeon).", "Together these used 17 vCPU-minutes."]}}